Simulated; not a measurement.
{"property": "adsorption energy", "adsorbate": "SiH3(NiPr2)", "adsorbate_name": "(diisopropylamino)silane", "adsorbate_formula": "C6H17NSi", "surface": "bare β-Ga₂O₃(010)", "series": ["Adsorption of the monoaminosilanes on bare β-Ga₂O₃(010), changing the amino group", "Adsorption of SiH3(NiPr2) on bare oxides, changing the oxide", "Adsorption of SiH3(NiPr2) on β-Ga₂O₃(010), changing how the surface is ended"], "definition": "The energy of the slab with one adsorbate, less those of the relaxed clean slab and the free adsorbate, so that a negative one means binding. It has no zero-point, thermal or spin–orbit term.", "method": "Plane-wave PAW DFT, with a dipole correction and Gaussian smearing of 0.01 eV, extrapolated to none. r²SCAN+rVV10 relaxed the slabs at a cutoff of 570 eV with the Γ point. rev-vdW-DF2, RPBE-D3, HSE06-D3 and ωB97M-V are self-consistent single points on those structures, at 510 eV (570 for ωB97M-V). D3 is the dftd3 library's, with zero damping for RPBE and Becke–Johnson damping for HSE06. The free adsorbate is in a box, at Γ, relaxed from a conformer that the learned potential OrbMol chose. The DFT code's cutoffs are the middle of a smooth edge, and its single points have its search for lower electronic states. The slab's runs have no spin, and that with the adsorbate was tested for a magnetic state.", "slab": "The slab was cut from the bulk crystal, with 6 planes, of which the lowest 2 are held. Its back is bare and relaxed. Its cell has 48 Ga and 72 O, and one adsorbate on one side, which is 0.73 per nm².", "search": "The learned potential PET-MAD with D3 and another learned potential proposed poses from 240 starts and 48 further moves. DFT took a few steps in 13 trials, and went on to relax 4. The search was for the whole molecule, and didn't look for its reactions, whose products may lie much lower. Starts were put in contact, so a barrier may lie between the gas and a structure here.", "known_errors": "Against 25 measured energies of small molecules on bare MgO, TiO₂ and ZnO, r²SCAN+rVV10 passed our check. It missed them by 0.12 eV on average (20% of their mean), always binding too strongly, and changes between like cases by 0.08 eV (23%). The other methods' errors in the energies were 9% in rev-vdW-DF2, 17% in RPBE-D3, 24% in HSE06-D3 and 19% in ωB97M-V. None of those adsorbates had Si, so this case counts as unchecked. In 76 adsorptions of molecules on silicon and, less often, its oxide and nitride, mostly weak ones, the mean differences from our values corrected to CCSD(T) were 8% (0.05 eV) for r²SCAN+rVV10, 10% for rev-vdW-DF2, 12% for ωB97M-V, 15% for RPBE-D3 and 17% for HSE06-D3. In 70 random cases, two searches that were at least as thorough as this one differed by over 0.05 eV in five (by up to 1.2 eV, or about 50%), and in a sixth only one of them found a minimum with the molecule whole. So a lower structure is missed in a few per cent or more. In 25 cases, 1.3 to 2 times the area moved the energy by 0.02 eV on average (1%), and 0.19 at most. In 27 cases on nine crystalline faces, a slab half as thick again moved it by 0.01 eV on average (1%) and 0.08 at most, but on rutile TiO₂(110) the thickness moved it by up to 0.3 eV (12%).", "notes": ["The energies here count from a higher, metastable form."], "doubts": ["Some of these results are doubtful; see the notes after them."], "adsorption_energy_eV": {"r²SCAN+rVV10": -1.91, "rev-vdW-DF2": -1.51, "RPBE-D3": -1.33, "HSE06-D3": -1.89, "ωB97M-V": -1.84}, "agreement": "The 5 functionals agree on the sign. They span 0.58 eV, or 30% of r²SCAN+rVV10's value.", "lower_product_from_another_start": {"about": "So in r²SCAN+rVV10 the whole adsorbate is at best metastable. The barrier to this wasn't calculated and may be high, and other products may lie lower.", "binding": "It is split into C6H16NSi (bonded to the surface's Ga and O) and H (bonded to the surface's Ga). Within the adsorbate 1 Si–H bond opened.", "energy_from_the_same_zero_eV": {"r²SCAN+rVV10": -3.62, "rev-vdW-DF2": -3.21, "RPBE-D3": -2.97, "HSE06-D3": -3.61, "ωB97M-V": -3.67}}, "in_r²SCAN+rVV10": {"geometry": {"about": "A bond here is a distance within 0.4 Å of the sum of two covalent radii, or 0.3 Å with H.", "binding": "Its Si is bonded to 1 O of the surface; its N is bonded to 1 Ga of the surface; 1 of its H is bonded to 1 Ga of the surface.", "bonds_to_the_surface": {"adsorbate Si (which had bonds to 3 H and 1 N) to surface O (which had bonds to 2 Ga)": {"ang": [1.68], "bond_index_ICOBI": [0.7]}, "adsorbate N (which had bonds to 2 C and 1 Si) to surface Ga (which had bonds to 3 O)": {"ang": [2.01], "bond_index_ICOBI": [0.65]}, "adsorbate H (which had bonds to 1 Si) to surface Ga (which had bonds to 4 O)": {"ang": [1.75], "bond_index_ICOBI": [0.37]}}, "height_of_its_lowest_Si_over_the_outermost_O_ang": 1.49, "its_most_changed_bonds_free_and_adsorbed_ang": {"Si–N": [[1.715, 2.065]], "Si–H": [[1.485, 1.681], [1.495, 1.471], [1.484, 1.482]], "C–N": [[1.469, 1.516], [1.471, 1.516]]}, "angles_free_and_adsorbed_deg": {"at its bonded N": [[117.0, 118.6, 122.6], [109.2, 111.0, 115.9]]}, "largest_move_in_the_slab_but_for_H_ang": {"Ga": 0.56}, "shortest_distance_to_its_periodic_images_ang": 6.44}, "parts_of_the_energy_eV": {"straining_the_slab": 1.69, "straining_the_adsorbate": 3.89, "between_its_periodic_images_without_the_slab": -0.01, "joining_the_two_in_those_shapes": -7.48}, "rVV10's_term_within_the_whole_eV": -0.64, "bader_charges_e": {"net_on_the_adsorbate's_atoms": 0.44, "at_its_closest_bonds_before_and_after": {"adsorbate Si (which had bonds to 3 H and 1 N)": [2.9, 2.95], "surface O (which had bonds to 2 Ga)": [-1.24, -1.51], "adsorbate N (which had bonds to 2 C and 1 Si)": [-1.54, -1.29], "surface Ga (which had bonds to 3 O)": [1.85, 1.86]}}, "dipole_of_the_free_adsorbate_debye": 1.41, "shift_of_the_vacuum_level_on_adsorption_eV": -0.91, "other_relaxed_structures": [{"binding": "Its N is bonded to 1 Ga of the surface.", "closest_bonds": ["adsorbate N (which had bonds to 2 C and 1 Si) to surface Ga (which had bonds to 3 O), 2.11 Å"], "energy_from_the_same_zero_eV": -1.8}], "structure": {"about": "In Å, from the slab's nearest atom, with z along the outward normal.", "cell_ang": [[11.595, 0.0, 0.0], [-2.913, 11.854, 0.0], [0.0, 0.0, 29.0]], "adsorbate": ["Si 0.17 0.70 1.51", "H 1.17 0.29 2.51", "H -0.81 1.79 1.75", "H 1.28 1.87 1.01", "C -1.39 -3.21 2.60", "C -0.44 -2.02 2.52", "C 0.35 -1.95 3.82", "N -1.17 -0.75 2.12", "C -2.12 -0.34 3.22", "C -1.50 0.65 4.21", "C -3.47 0.19 2.77", "H -2.00 -3.17 3.50", "H -2.03 -3.29 1.73", "H -0.81 -4.13 2.63", "H 0.27 -2.20 1.70", "H -0.30 -1.86 4.69", "H 1.08 -1.15 3.85", "H 0.89 -2.89 3.92", "H -2.33 -1.26 3.78", "H -1.53 1.67 3.82", "H -0.47 0.41 4.46", "H -2.08 0.64 5.13", "H -4.00 -0.47 2.08", "H -4.09 0.33 3.66", "H -3.38 1.17 2.30"], "nearest_atoms_of_the_slab": ["O 0.00 0.00 0.00", "Ga 2.54 2.13 -0.18", "Ga -1.68 -0.86 0.17", "O -3.00 -4.33 0.04", "O 2.63 0.14 -0.06", "O -3.08 0.27 -0.11", "O -0.33 -4.08 0.03", "O 1.34 1.85 -1.66", "O -5.73 -0.12 0.06", "O 2.77 3.90 0.04", "O -0.12 3.96 0.02", "Ga 1.27 -3.60 -0.39", "Ga -3.01 2.11 -0.39", "Ga -0.17 2.95 -1.48", "Ga 1.26 -0.18 -1.49", "Ga -1.49 -3.91 -1.41", "Ga -4.54 -3.51 -0.35", "O -1.67 -1.96 -1.33", "O 1.37 -2.13 -1.49", "O -3.04 3.83 0.06", "Ga -4.58 -0.15 -1.41", "O -1.70 1.96 -1.72", "Ga -3.08 -6.17 -0.34", "O 2.83 -4.34 0.06", "O 4.02 1.89 -1.53"]}}, "orbital_levels_from_the_vacuum_eV": {"about": "A thin slab's edges differ from a thick crystal's, and may be those of either face. An empty level within 1.2 eV of the vacuum is left out.", "r²SCAN+rVV10": {"clean_slab_over_the_whole_zone": {"highest_filled": -6.41, "lowest_empty": -4.49}, "free_adsorbate": {"highest_filled": -5.15}, "with_the_adsorbate_on_the_mesh": {"highest_filled": -5.43, "lowest_empty": -3.52, "shares_of_those_on_the_adsorbate": [0.0, 0.03]}}, "HSE06": {"clean_slab_over_the_whole_zone": {"highest_filled": -7.19, "lowest_empty": -4.08}, "free_adsorbate": {"highest_filled": -5.83}, "with_the_adsorbate_on_the_mesh": {"highest_filled": -6.24, "lowest_empty": -3.15, "shares_of_those_on_the_adsorbate": [0.01, 0.03]}}}, "notes_on_the_results": {"doubts": ["It counts as whole, but has 1 Si–N bond stretched by over 18%, and so has gone part of the way to a reaction."]}, "runs_below": "They are those on the slab with its adsorbate, and any that ran out of memory. The references' had like inputs, and are left out with their warnings. The first steps were stopped after six on purpose, which the DFT code can call a failure.", "run_times": ["relaxations with a learned potential, and not DFT (145 atoms): 52 s on one shared H100.", "search for poses with the learned potential PET-MAD-S 1.6.0 and D3 (145 atoms): 2,039 s on 16 vCPUs (AMD EPYC).", "r²SCAN+rVV10 first steps from several poses in the DFT code, 4 runs (145 atoms): 209 to 824 s each on 8 vCPUs (AMD EPYC, Intel Xeon).", "r²SCAN+rVV10 relaxation, 4 runs (145 atoms): 110 to 533 s each on 8 vCPUs (Intel Xeon).", "r²SCAN+rVV10 single point, 3 runs (145 atoms): 143 to 173 s each on 8 vCPUs (AMD EPYC).", "rev-vdW-DF2 and RPBE single points, 2 runs (145 atoms): 47 to 110 s each on 8 vCPUs (AMD EPYC, Intel Xeon).", "HSE06 single point, 2 runs (145 atoms): 1,280 to 1,304 s each on 8 vCPUs (Intel Xeon).", "run in the DFT code that needed more memory, 2 runs: 549 to 948 s each on 8 vCPUs (AMD EPYC, Intel Xeon).", "ωB97M-V single point, 2 runs (145 atoms): 976 to 2,448 s each on 16 vCPUs (Intel Xeon)."]}